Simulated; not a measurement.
{"formula": "Ba2MnO4", "space_group": "I4/mmm", "property": "refractive index and optical absorption", "method": {"name": "r²SCAN+U by independent particles, moved to HSE06's gap, without excitons, local fields, phonons or spin–orbit coupling", "program": "dft", "known_error": "We have no test on magnets, and in our tests on 54 other crystals with direct gaps over 1.2 eV, it missed the refractive index measured below the gap by 3% on average."}, "notes": ["The onsets share the error of HSE06's gap. In our tests on 44 magnetic insulators of 3d metals, HSE06 missed the measured gap, mostly an edge of absorption, by 0.7 eV on average, and was usually too wide.", "The remaining notes are on the crystal's structure and ground state.", "In our tests on oxides, the gap in r²SCAN with a U missed measured ones by 0.5 eV on average, and was about as often too wide as too narrow.", "r²SCAN+U can choose the wrong magnetic order, or give one to a crystal that really has none."], "caution": "Some of these results are doubtful; see the notes after them.", "structure": {"cell": {"a": 3.93, "c": 13.259}, "sites": [["Ba", "4e", 0, 0, 0.356], ["Mn", "2a", 0, 0, 0], ["O", "4c", 0, 0.5, 0], ["O", "4e", 0, 0, 0.1451]], "relaxed_in": "r²SCAN+U (U = 1.7 eV on Mn)", "starting_structure": "a calculated one from the Materials Project"}, "values": {"refractive_index_at_long_wavelengths": 2.34, "electronic_permittivity": 5.49, "refractive_index_at_589_nm": 2.7, "refractive_index_at_589_nm_by_polarisation": {"across c": 2.84, "along c": 2.43}, "birefringence_at_long_wavelengths": 0.087, "birefringence_at_589_nm": 0.412, "abbe_number": null, "onset_of_direct_absorption_at_1_per_μm_eV": 1.93, "onset_above_band_gap_eV": 0.2, "onset_of_direct_absorption_at_10_per_μm_eV": 2.62, "direct_absorption_at_589_nm_per_μm": 9.0, "efficiency_of_an_ideal_solar_cell_0.5_μm_thick_by_direct_absorption_percent": 21.6}, "ground_state": {"method": "r²SCAN+U", "program": "dft", "energy_above_hull_meV_per_atom": 27, "magnetic_order": "antiferromagnetic"}, "notes_on_the_results": {"notes": ["Every transition is moved up by 1.06 eV, which makes the least direct gap 1.88 eV, as in HSE06. The band gap in HSE06 is 1.73 eV, and without phonons nothing is absorbed between the two.", "The transition across r²SCAN+U's least direct gap is forbidden or nearly so: its Kane energy 2|p|²/m is under 0.01 eV. The first transition at that point whose mean Kane energy is 1 eV or more lies 0.20 eV higher.", "Some polarisation reaches 1 per μm at 1.92 eV, and at 2.39 eV all of them do, a spread of 0.47 eV. By axis, it is first reached at 1.92 eV across c and 2.39 eV along c.", "Up to 9 eV, the mean ε₂, smoothed, has peaks of 3.4 at 3.4 eV, 3.9 at 4.9 eV, 6.4 at 5.5 eV and 3.4 at 7.6 eV.", "Light of 589 nm lies above the direct gap, so the index there is the real part of a complex one, which we haven't tested and which can change fast with the wavelength. The mean index doesn't rise from 656 nm to 486, where it is 2.70 and 2.50, so it has no Abbe number.", "Sunlight (AM1.5G) offers 21.6 mA/cm² above the band gap of 1.73 eV, of which a film 500 nm thick on a mirror, with no reflection at its front, absorbs 16.4 by direct transitions. With only the radiative loss of a perfect absorber with that gap, a film's efficiency would be 21.6%. That is as uncertain as the absorption near the edge.", "The shift exceeds the gap that it corrects, so the strength of the absorption near the edge is uncertain. Where that absorption is strong, the index is uncertain too, even at long wavelengths. In a magnet one shift for all transitions is crude, and those within an ion's own shell, which colour many such crystals, are missing.", "The order of its spins splits polarisations that the given structure makes alike, so the spread of the onsets is unsure, and the birefringence may owe something to that order.", "The remaining notes are on the crystal's structure and ground state.", "Learned potentials relaxed some other structures of this formula and put them higher, and DFT didn't calculate them, so one may still be lower."]}, "run_times": {"this_property": ["HSE06 single point with band energies (14 atoms, 36 k-points, bands at 6 k-points, spin-polarised): 39 s on 16 vCPUs (AMD EPYC).", "r²SCAN+U single point with independent-particle optics, 2 runs (14 atoms, 200 k-points, spin-polarised): 28 s (1 k-point for the optics, 49 empty bands) and 11 min (74 empty bands) on 16 vCPUs (AMD EPYC).", "Together these used 3.2 vCPU-hours."]}}